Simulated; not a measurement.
{"film": "amorphous In–Ga–Zn oxide (In:Ga:Zn = 4:1:1)", "defect": "none", "method": "Plane-wave PAW DFT in VASP 6.6.1, with the potentials In_d, Ga_d_GW, Zn, O and H, at 450 eV, in a periodic amorphous cell of about 72 metal atoms, made self-consistent at the one k-point (¼, ¼, ¼). Each run begins with a rough one in PBEsol, which in a charged cell gives a BRMIX warning, as it starts from neutral atoms. Every run is a single point at a structure that r²SCAN relaxed in our DFT code, in a cell that a learned potential had quenched. r²SCAN and LAK are meta-GGAs, and HSE06 is a screened hybrid. A shift is a core electron's binding energy, as XPS sees it, less its element's mean in the perfect cell. An initial-state shift has no hole, and is that of the depth of r²SCAN's 1s level, for the metals too. A shift with the hole comes from the cost in total energy of taking an electron from one atom's O 1s, In 3d, Ga 2p or Zn 2p shell and out of the cell, while the valence electrons relax, without spin, and the atoms and the other core electrons are held. That cost less the 1s level's depth is set against its mean over eight O, or two atoms of that metal, drawn at random from the perfect cell, and the difference is added to the initial-state shift. So a cell's drawn atoms of one element have the same mean shift in every method, and the methods' agreement on the metals is partly by construction. The crystals were relaxed in r²SCAN in VASP, and then run likewise. In, Ga and Zn count as bonded to O within 2.65, 2.35 and 2.5 Å, and to H within 2.45, 2.2 and 2.25, and H to O within 1.3.", "film's_making": "The film is modelled by 7 cubic, periodic and stoichiometric cells of 174 atoms, with no surface and no hydrogen of their own. A learned potential cooled each from a melt, at 10 K/ps from 1,900 to 700 K, at no pressure. 1 more of this film's cells was dropped for beginning to crystallise. r²SCAN relaxed the cells to zero pressure, though a cube keeps a shear stress of about 1 GPa, and aged them: it put a vacancy (neutral, and +2) or a proton at each O, or a hydride beside each metal atom, relaxed, undid that and relaxed again, and kept any form that was over 0.04 eV lower with no O–O or metal–metal bond. A wider search can still find lower ones. A sputtered or ALD film isn't made so, and its structure may differ.", "known_errors": "An initial-state shift can have the wrong sign beside a defect: in our first 450 or so defects, r²SCAN's hole added 0.4 to 1.0 eV at a hydroxyl, and took 0.3 to 1.0 eV from a metal with trapped electrons, 0.2 ± 0.1 from a hydride's metal and 0.1 ± 0.2 from an O beside a vacancy. Beside a charged defect that was alone, with no free carriers, the shifts would be roughly 0.2 eV higher for each positive charge and lower for each negative one, which can be 100% of them, and that isn't added. The few drawn atoms leave the zero of the shifts with a hole unsure by about 0.04 eV, or 8% of a shift of 0.5 eV. In five defects' cells, a cutoff of 600 eV or four k-points moved r²SCAN's shifts by at most 0.01 eV, or 2% of their mean size. Between gases, such shifts were within about 5% of those of PySCF with all electrons, though each metal had only two or three gases. No larger cell was tried, and no second code has repeated a film.", "lab_check": "Against hydroxyls' measured O 1s shifts in eight crystalline hydroxides and oxyhydroxides, r²SCAN's were 14% (0.16 eV) off on average, mostly too small, which passes our bar of 25%. LAK's and HSE06's were 12% off. In amorphous InGaZnO₄, ZnGa₂O₄ and ZnAl₂O₄, seven separations of O 1s from a metal's line, less the same in that metal's own oxide, were 92% (0.23 eV) off in r²SCAN, which misses that bar, though the sources themselves scatter by 0.1 to 0.3 eV. The shifts of metal–metal bonds in GaSe and InSe had the right sign and were 33% too small, but are too few for a test. No shift at a vacancy or a hydride was checked.", "series": "XPS shifts: perfect cells of amorphous In–Ga–Zn oxide (In:Ga:Zn = 4:1:1)", "cell": {"name": "cell 7", "atoms": "In48 Ga12 Zn12 O102", "side_Å": 13.24, "film's_density_g/cm³": 6.37}, "atoms": [{"line": "In 3d of atom 13", "neighbours": "O at 2.14, 2.16, 2.17, 2.22, 2.26 and 2.48 Å; nearest metal Zn at 3.18 Å", "initial-state_shift_in_r²SCAN_eV": 0.65, "shift_with_the_hole_eV": {"r²SCAN": 0.61, "LAK": 0.63, "HSE06": 0.64}}, {"line": "In 3d of atom 40", "neighbours": "O at 2.07, 2.14, 2.19, 2.25, 2.29, 2.37 and 2.55 Å; nearest metal In at 3.02 Å", "initial-state_shift_in_r²SCAN_eV": -0.11, "shift_with_the_hole_eV": {"r²SCAN": -0.07, "LAK": -0.09, "HSE06": -0.09}}, {"line": "Ga 2p of atom 51", "neighbours": "O at 1.84, 1.85, 1.85 and 1.88 Å; nearest metal In at 3.06 Å", "initial-state_shift_in_r²SCAN_eV": 0.13, "shift_with_the_hole_eV": {"r²SCAN": 0.13, "LAK": 0.15, "HSE06": 0.15}}, {"line": "Ga 2p of atom 58", "neighbours": "O at 1.82, 1.83, 1.85 and 1.88 Å; nearest metal In at 3.04 Å", "initial-state_shift_in_r²SCAN_eV": -0.35, "shift_with_the_hole_eV": {"r²SCAN": -0.36, "LAK": -0.37, "HSE06": -0.37}}, {"line": "Zn 2p of atom 69", "neighbours": "O at 1.93, 1.93, 1.97 and 1.99 Å; nearest metal Ga at 3.15 Å", "initial-state_shift_in_r²SCAN_eV": -0.3, "shift_with_the_hole_eV": {"r²SCAN": -0.33, "LAK": -0.35, "HSE06": -0.32}}, {"line": "Zn 2p of atom 71", "neighbours": "O at 2.00, 2.02, 2.08, 2.12 and 2.13 Å; nearest metal In at 3.02 Å", "initial-state_shift_in_r²SCAN_eV": -0.39, "shift_with_the_hole_eV": {"r²SCAN": -0.36, "LAK": -0.34, "HSE06": -0.37}}, {"line": "O 1s of atom 119", "neighbours_(and_how_many_O_each_metal_has)": "In at 2.23 Å (6 O), In at 2.23 Å (6 O), In at 2.23 Å (6 O)", "initial-state_shift_in_r²SCAN_eV": -0.5, "shift_with_the_hole_eV": {"r²SCAN": -0.82, "LAK": -0.82, "HSE06": -0.84}}, {"line": "O 1s of atom 124", "neighbours_(and_how_many_O_each_metal_has)": "In at 2.06 Å (5 O), Zn at 2.13 Å (5 O), In at 2.15 Å (6 O), In at 2.29 Å (7 O)", "initial-state_shift_in_r²SCAN_eV": -0.26, "shift_with_the_hole_eV": {"r²SCAN": -0.28, "LAK": -0.3, "HSE06": -0.28}}, {"line": "O 1s of atom 133", "neighbours_(and_how_many_O_each_metal_has)": "Ga at 1.85 Å (4 O), In at 2.10 Å (4 O), In at 2.49 Å (6 O)", "initial-state_shift_in_r²SCAN_eV": 0.17, "shift_with_the_hole_eV": {"r²SCAN": 0.14, "LAK": 0.17, "HSE06": 0.15}}, {"line": "O 1s of atom 137", "neighbours_(and_how_many_O_each_metal_has)": "In at 2.07 Å (6 O), In at 2.16 Å (6 O), In at 2.23 Å (6 O), In at 2.41 Å (6 O)", "initial-state_shift_in_r²SCAN_eV": -0.79, "shift_with_the_hole_eV": {"r²SCAN": -0.84, "LAK": -0.86, "HSE06": -0.85}}, {"line": "O 1s of atom 147", "neighbours_(and_how_many_O_each_metal_has)": "Ga at 1.88 Å (4 O), Zn at 1.93 Å (4 O), Zn at 2.00 Å (4 O), In at 2.39 Å (6 O)", "initial-state_shift_in_r²SCAN_eV": -0.07, "shift_with_the_hole_eV": {"r²SCAN": 0.13, "LAK": 0.11, "HSE06": 0.1}}, {"line": "O 1s of atom 153", "neighbours_(and_how_many_O_each_metal_has)": "Ga at 1.86 Å (4 O), Zn at 1.96 Å (4 O), In at 2.07 Å (5 O)", "initial-state_shift_in_r²SCAN_eV": 0.17, "shift_with_the_hole_eV": {"r²SCAN": 0.36, "LAK": 0.37, "HSE06": 0.36}}, {"line": "O 1s of atom 168", "neighbours_(and_how_many_O_each_metal_has)": "Ga at 1.88 Å (4 O), In at 2.20 Å (5 O), In at 2.22 Å (6 O), In at 2.32 Å (6 O)", "initial-state_shift_in_r²SCAN_eV": 0.33, "shift_with_the_hole_eV": {"r²SCAN": 0.42, "LAK": 0.43, "HSE06": 0.44}}, {"line": "O 1s of atom 170", "neighbours_(and_how_many_O_each_metal_has)": "In at 2.09 Å (4 O), In at 2.17 Å (6 O), In at 2.19 Å (5 O), In at 2.27 Å (6 O)", "initial-state_shift_in_r²SCAN_eV": 0.46, "shift_with_the_hole_eV": {"r²SCAN": 0.4, "LAK": 0.42, "HSE06": 0.44}}], "initial-state_shifts_of_all_its_atoms_in_r²SCAN_eV": {"In": {"atoms": 48, "standard_deviation": 0.28, "least": -0.56, "most": 0.65, "mean_by_neighbours,_where_three_or_more_have_them": {"the 6 with 4 O": 0.12, "the 15 with 5 O": 0.04, "the 26 with 6 O": -0.05}}, "Ga": {"atoms": 12, "standard_deviation": 0.21, "least": -0.35, "most": 0.46, "mean_by_neighbours,_where_three_or_more_have_them": {"the 9 with 4 O": -0.05, "the 3 with 5 O": 0.15}}, "Zn": {"atoms": 12, "standard_deviation": 0.25, "least": -0.39, "most": 0.42, "mean_by_neighbours,_where_three_or_more_have_them": {"the 8 with 4 O": 0.04, "the 3 with 5 O": -0.26}}, "O": {"atoms": 102, "standard_deviation": 0.36, "least": -0.79, "most": 0.93, "mean_by_neighbours,_where_three_or_more_have_them": {"the 13 with In2Ga": -0.02, "the 11 with In2GaZn": 0.24, "the 6 with In2Zn": -0.21, "the 17 with In3": -0.33, "the 4 with In3Ga": 0.3, "the 11 with In3Zn": -0.01, "the 21 with In4": 0.05, "the 7 with InGaZn": 0.03}}}, "mean_binding_energy_of_O_1s_less_a_metal_line's,_less_the_same_in_its_crystalline_oxide_eV": {"In 3d, against In₂O₃": {"r²SCAN": 0.0, "LAK": -0.02, "HSE06": -0.02}, "Ga 2p, against β-Ga₂O₃": {"r²SCAN": -0.57, "LAK": -0.53, "HSE06": -0.56}, "Zn 2p, against ZnO": {"r²SCAN": -0.47, "LAK": -0.44, "HSE06": -0.42}}, "mean_seconds_for_one_hole_on_16_vCPUs,_with_the_last_two_starting_from_r²SCAN's_orbitals": {"the start in PBEsol": 332, "r²SCAN": 508, "LAK": 629, "HSE06": 3177}, "run_times": ["r²SCAN ground state, with core levels and field gradients, in VASP (174 atoms): 529 s on 16 vCPUs (Intel Xeon).", "single points with a core hole in r²SCAN, then LAK, then HSE06, in VASP, 14 runs (174 atoms): 3,206 to 6,491 s each on 16 vCPUs (AMD EPYC, Intel Xeon).", "LAK ground state, with core levels and field gradients, in VASP (174 atoms): 1,015 s on 16 vCPUs (AMD EPYC).", "HSE06 ground state, with core levels and field gradients, in VASP (174 atoms): 3,124 s on 16 vCPUs (Intel Xeon)."]}